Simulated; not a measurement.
{"formula": "Mn2P", "space_group": "P-62m", "property": "phonon spectrum", "method": {"name": "harmonic phonons by finite displacements in r²SCAN", "program": "The DFT code for the forces and phonopy 4.13 for the interpolation, with our own scripts for the force constants and sums", "known_error": "In our tests on crystals that r²SCAN makes magnetic metals, the highest optical frequency at Γ, without any longitudinal shift, was typically 4% from the measured one and at worst 19% (12 crystals), but it gave a stable ferromagnet (hcp Co) a large imaginary mode in two programs."}, "notes": ["The force constants are from frozen waves at 9 distinct wavevectors, on a superlattice that is at least 12 Å across.", "Its magnetic state has less symmetry than its space group, as has any distortion that comes with it, which can split modes, and where it makes two kinds of one named point, the softer is listed.", "The electrons are smeared by 0.15 eV, which weakens any anomaly that comes from the Fermi surface.", "The sums over the modes are given whether or not the crystal survives to each temperature, and leave out anharmonicity, thermal expansion, the electrons' part and the spins' part.", "The forces are those of its calculated ferrimagnetic order at 0 K.", "The k-points can move a metal's low modes far: in our tests a denser mesh raised one by half in one metal, and made a large imaginary one real in another.", "An instability that the Fermi surface causes between the calculated wavevectors could be missed, as could a weak one to a uniform strain.", "The Debye temperature is that of a Debye spectrum with the same mean frequency, and can lie far from the usual one, which rests on the sound waves.", "The dispersion's lines are in the reciprocal axes of the conventional cell, and run from Γ up to the wave that doubles the primitive cell. A point with * is interpolated, which is least sure for the lowest branches, and can make a real mode imaginary. The moments make some equivalent directions unlike. Each line is only one of those, and its indices don't say which.", "The remaining notes are on the crystal's structure and ground state.", "A real form can lie above another if it is made at high pressure or temperature. DFT can also misrank two forms, as r²SCAN puts rutile above anatase, and hcp Co above bcc.", "r²SCAN can give a metal moments that are too large, or that the real one lacks, and can choose the wrong order.", "r²SCAN's large moments on Mn made several metals' volumes over 5% too large in our tests."], "caution": "The crystal's structure or ground state is in some doubt; see the notes after the results.", "values": {"has_imaginary_modes": false, "highest_frequency_cm-1": 443, "optical_frequencies_at_gamma_cm-1": [139, 154, 157, 184, 185, 187, 196, 198, 214, 221, 223, 235, 239, 253, 258, 296, 298, 299, 330, 347, 360, 377, 380, 429], "frequencies_at_zone_boundary_cm-1": {"M": [102, 110, 112, 122, 137, 158, 167, 170, 183, 192, 202, 207, 214, 222, 223, 238, 242, 267, 273, 292, 313, 328, 350, 373, 378, 384, 427], "L": [118, 125, 157, 161, 169, 169, 172, 179, 183, 188, 196, 200, 207, 214, 230, 247, 250, 271, 288, 293, 327, 342, 343, 360, 360, 377, 442], "A": [129, 139, 142, 151, 159, 163, 176, 177, 181, 191, 194, 196, 209, 220, 236, 237, 240, 247, 274, 303, 334, 340, 351, 363, 368, 385, 435]}, "dispersion_cm-1": {"(ζ, 0, 0)": {"ζ = 0": [0, 0, 0, 139, 154, 157, 184, 185, 187, 196, 198, 214, 221, 223, 235, 239, 253, 258, 296, 298, 299, 330, 347, 360, 377, 380, 429], "ζ = 1/4*": [59, 60, 91, 135, 147, 162, 164, 176, 184, 194, 202, 214, 218, 228, 233, 236, 250, 262, 275, 295, 312, 327, 348, 369, 377, 382, 428], "ζ = 1/2": [102, 110, 112, 122, 137, 158, 167, 170, 183, 192, 202, 207, 214, 222, 223, 238, 242, 267, 273, 292, 313, 328, 350, 373, 378, 384, 427]}, "(ζ, ζ, 0)": {"ζ = 0": [0, 0, 0, 139, 154, 157, 184, 185, 187, 196, 198, 214, 221, 223, 235, 239, 253, 258, 296, 298, 299, 330, 347, 360, 377, 380, 429], "ζ = 1/3*": [111, 125, 126, 126, 135, 140, 152, 159, 191, 193, 203, 203, 215, 223, 233, 236, 246, 262, 275, 285, 326, 329, 353, 364, 382, 382, 429], "ζ = 1/2": [106, 108, 113, 124, 134, 152, 163, 177, 180, 188, 188, 202, 228, 228, 232, 233, 247, 273, 277, 283, 315, 336, 350, 364, 381, 382, 430]}, "(0, 0, ζ)": {"ζ = 0": [0, 0, 0, 139, 154, 157, 184, 185, 187, 196, 198, 214, 221, 223, 235, 239, 253, 258, 296, 298, 299, 330, 347, 360, 377, 380, 429], "ζ = 1/4": [92, 93, 119, 138, 161, 163, 170, 179, 184, 185, 198, 204, 213, 222, 226, 237, 245, 276, 282, 291, 324, 337, 352, 357, 377, 380, 431], "ζ = 1/2": [129, 139, 142, 151, 159, 163, 176, 177, 181, 191, 194, 196, 209, 220, 236, 237, 240, 247, 274, 303, 334, 340, 351, 363, 368, 385, 435]}}, "density_of_states": {"bin_width_cm-1": 25, "percent_of_modes": [0, 0, 1, 2, 6, 7, 11, 13, 12, 9, 6, 7, 2, 9, 6, 5, 0, 4]}, "mean_frequency_cm-1": 239, "mean_frequency_by_element_cm-1": {"Mn": 207, "P": 304}, "debye_temperature_of_the_mean_frequency_K": 459, "widest_gap_cm-1": 42, "branch_groups": [{"branches": 26, "range_cm-1": [0, 385], "kinetic_energy_percent": {"Mn": 68, "P": 32}}, {"branches": 1, "range_cm-1": [427, 443], "kinetic_energy_percent": {"P": 77, "Mn": 23}}], "zero_point_energy_meV_per_atom": 44.5, "vibrational_free_energy_meV_per_atom": {"50 K": 44, "100 K": 43, "200 K": 31, "298 K": 10, "600 K": -95, "1000 K": -294}, "vibrational_entropy_J_per_K_mol_atoms": {"50 K": 1.0, "100 K": 5.7, "200 K": 16.4, "298 K": 24.7, "600 K": 41.1, "1000 K": 53.6}, "isochoric_heat_capacity_J_per_K_mol_atoms": {"50 K": 3.1, "100 K": 11.1, "200 K": 19.4, "298 K": 22.1, "600 K": 24.2, "1000 K": 24.7}, "isochoric_specific_heat_at_298_K_J_per_g_K": 0.471, "mean_on_site_force_constant_N_per_m": {"Mn": 155, "P": 182}, "rms_displacement_along_one_axis_at_298_K_Å": {"Mn": 0.07, "P": 0.068}, "rms_displacement_along_one_axis_at_0_K_Å": {"Mn": 0.041, "P": 0.045}, "rms_displacement_by_axis_at_298_K_Å": {"Mn": {"c": 0.072, "perpendicular to c": 0.069}, "P": {"c": 0.069, "perpendicular to c": 0.068}}}, "measured": ["The measured heat capacity is 24.51 J/(K·mol of atoms), at 298 K, by adiabatic calorimetry (Grandjean et al., Journal of Chemical Thermodynamics, 1977).", "The measured standard entropy is 30.34 J/(K·mol of atoms), at 298 K, by adiabatic calorimetry (Grandjean et al., Journal of Chemical Thermodynamics, 1977).", "A measured heat capacity is at constant pressure, and so tends to lie above one at constant volume. It also includes any share of the spins and of the conduction electrons.", "A measured entropy includes any share of the spins and of the conduction electrons, and what expansion adds, which a value at a fixed volume leaves out.", "Measured: heat capacity 73.53 J/(mol K), or 24.51 J/(K·mol of atoms) (298.15 K, adiabatic calorimetry).", "Measured: heat capacity 73.53 J/(mol K) (298.15 K, adiabatic calorimetry).", "Measured: standard entropy 91.02 J/(mol K) (298.15 K, adiabatic calorimetry)."], "structure": {"cell": {"a": 6.163, "c": 3.405}, "sites": [["Mn", "3f", 0.4068, 0, 0], ["Mn", "3g", 0.7437, 0, 0.5], ["P", "1a", 0, 0, 0], ["P", "2d", "1/3", "2/3", 0.5]], "relaxed_in": "r²SCAN", "starting_structure": "a measured one from the Crystallography Open Database"}, "ground_state": {"method": "r²SCAN", "program": "dft", "energy_above_hull_meV_per_atom": 13, "magnetic_order": "ferrimagnetic", "kind_of_order_is_decided_in_this_method": false}, "notes_on_the_results": {"notes": ["The zone's boundary is listed only where a wave doubles the cell. The softest mode there has 88% of its kinetic energy on Mn and 12% on P, and moves the atoms mostly perpendicular to c. Mn moves furthest.", "The remaining notes are on the crystal's structure and ground state.", "The crystal lies 13 meV per atom above another structure of this formula, one built by analogy with a form of V₂P, in space group Pnma.", "The magnetic order is undecided, since the lowest states are too close to rank with confidence.", "A non-collinear magnetic order, of which none was calculated, is likely to be lower.", "In its magnetic order, a distortion shifts atoms by up to 0.10 Å, which is averaged out in the structure that is given."]}, "run_times": {"this_property": ["r²SCAN single point, 106 runs (spin-polarised): from 31 s (9 atoms, 960 k-points) to 8.4 min (36 atoms, 240 k-points) on 16 vCPUs, summing to 5.1 h.", "phonopy, phonon spectrum and thermal properties from given force constants (9 atoms): 2 s on 4 vCPUs (AMD EPYC).", "phonopy, phonon density of states from given force constants (9 atoms): 2 s on 4 vCPUs (AMD EPYC).", "phonopy, phonon dispersion from given force constants (9 atoms): 2 s on 4 vCPUs (AMD EPYC).", "Together these used 82 vCPU-hours."]}}